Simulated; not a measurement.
{"formula": "LiTlNiF6", "space_group": "P4_2nm", "property": "magnetic ordering temperature, exchange couplings and magnons", "method": {"name": "r²SCAN+U (U = 2.4 eV on Ni) fit to collinear orders' energies, with a classical Monte Carlo", "program": "The DFT code and UppASD 6.0.2", "known_error": "On oxides and fluorides with a U it was mostly too low, and came within a quarter of the measured ordering temperature for 7 of 9 in our first test but only 1 of 11 in a second, where it gave 0.1 to 2 times the measured one, and it was far too high for a ferromagnetic iodide."}, "notes": ["These values belong to the calculated collinear order, which may well not be the real one, and another order would have others.", "The couplings are from the energies of collinear orders, with the relaxed crystal held. 12 runs were made, in cells of up to 36 atoms. The k-meshes have 24 to 75 points.", "The model leaves out anisotropy, which can hold a collinear order against a small gain.", "The Curie–Weiss temperature is much rougher than an ordering temperature, and can have the wrong sign where couplings compete.", "A coupling's neighbours are the number of such pairs that an atom of its first site has, on average.", "With the same couplings, quantum spins S would have mean-field and Curie–Weiss temperatures (S + 1)/S times as large as these classical ones.", "With a U the couplings and magnons may still be too strong. Classical spins order too low, which can hide that in the temperature.", "The values leave out spin–orbit coupling.", "The remaining notes are on the crystal's structure and ground state.", "In our tests on five chlorides and bromides, the gap in r²SCAN with a U was up to 1.5 eV too narrow. We have tested no fluoride, whose gap may be several eV too narrow.", "r²SCAN+U can choose the wrong magnetic order, or give one to a crystal that really has none."], "caution": "Some of these results are doubtful; see the notes after them.", "values": {"neel_temperature_K": null, "mean_field_temperature_K": null, "curie_weiss_temperature_K": -2.4, "model_keeps_the_order": false, "magnon_bandwidth_meV": null, "mean_spins_with_what_they_induce_μB": {"Ni": 2.0}, "chief_couplings": [{"pair": "Ni–Ni", "distance_Å": 4.81, "neighbours": 4, "spins": "half opposed", "J_meV": -0.06}, {"pair": "Ni–Ni", "distance_Å": 5.87, "neighbours": 4, "spins": "half opposed", "J_meV": 0.05}, {"pair": "Ni–Ni", "distance_Å": 5.87, "neighbours": 4, "spins": "half opposed", "J_meV": 0.02}, {"pair": "Ni–Ni", "distance_Å": 6.81, "neighbours": 2, "spins": "opposed", "J_meV": -0.34}]}, "structure": {"cell": {"a": 4.814, "c": 9.574}, "sites": [["Li", "2a", 0, 0, 0], ["Tl", "2a", 0, 0, 0.3331], ["Ni", "2a", 0, 0, 0.6673], ["F", "4c", 0.1826, 0.1826, 0.8319], ["F", "4c", 0.1991, 0.1991, 0.5119], ["F", "4c", 0.2053, 0.2053, 0.1594]], "relaxed_in": "r²SCAN+U (U = 2.4 eV on Ni)", "starting_structure": "a calculated one from the Alexandria database"}, "ground_state": {"method": "r²SCAN+U", "program": "dft", "energy_above_hull_meV_per_atom": 27, "magnetic_order": "antiferromagnetic"}, "notes_on_the_results": {"notes": ["They are fitted to E = −Σ J e·e over pairs of unit vectors, so a positive J favours parallel spins. There are 4 couplings, out to 6.8 Å, which take in those of longer bonds. The fit has no separate term for one bond within that reach, at 6.81 Å, so its coupling is either missing or taken in by others. The fit misses the energies by 0.00 meV per spin, where those energies span 0.92 meV per spin.", "All of one atom's couplings add up to: Ni +0.68 meV. In such a sum each counts as positive where it favours this order. In the model, parallel spins lie 0.65 meV per spin above this order, with the structure held.", "Cooled in UppASD, the model ends in a spiral or canted state, 0.01 meV per spin below this order. That gain is 2.6% of the cooled state's energy. In that state the Ni–Ni pairs at 5.87 Å that are opposed in this order have a mean cosine of +0.07, and the Ni–Ni pairs at 5.87 Å that are parallel in this order have a mean cosine of +0.07.", "In a classical Monte Carlo (UppASD) the cooled state orders at 0.40 K, against 2.7 K in mean field. Since that state isn't the collinear order that was calculated, neither of its temperatures is given as a value. In one direction its order has next to no stiffness, since its layers or chains are hardly coupled or since couplings cancel, and a lone layer or chain of such spins never quite orders. So the Monte Carlo's figure is only an estimate: the temperature at which the order spreads across the finite sample that was simulated, or across one of its layers. Whether and where the real crystal orders would depend on its anisotropy and on quantum fluctuations, which are left out."]}, "run_times": {"this_property": ["r²SCAN+U single point, 4 runs (36 atoms, spin-polarised): from 12 s to 27 s (both of those: 24 k-points) on 16 vCPUs (Intel Xeon), summing to 74 s.", "r²SCAN+U single point, 8 runs (spin-polarised): from 21 s (18 atoms, 75 k-points) to 42 s (36 atoms, 24 k-points) on 4 vCPUs (Intel Xeon), summing to 4.7 min.", "UppASD, classical Heisenberg Monte Carlo temperature scan with the model's ground state (4 spins and 28 couplings per cell, supercells of some thousands of spins): 34 s on 16 vCPUs (Intel Xeon).", "Together these used 48 vCPU-minutes."]}}